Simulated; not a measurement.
{"kind": "a ferroelectric domain wall's energy and its barrier to moving", "material": "PbTiO₃", "phase": "the tetragonal perovskite (P4mm), whose non-polar parent is cubic", "condition": "a bulk crystal strained across its polar axis, by −1% in both directions, with c relaxed, as in a film", "wall": "180° wall on (100)", "method": "Plane-wave PAW DFT at 0 K, with no applied field and no zero-point energy, in our DFT code, whose builds are named with the runs below. The main method is r²SCAN+rVV10, on whose forces the structures were relaxed. The periodic cell has 45 sites and two walls, and is 35 Å long. Its first two vectors are the single domain's, and its third was free, under that domain's own stress, so that the energies are enthalpies. The two domains were joined at a plane and relaxed, from 2 starts. The learned potential PET-MAD then relaxed 15 shaken or shifted copies of one wall, and found no other low form that passed our tests. The step is a climbing elastic band of 5 images, on which one wall moves by 3.84 Å to its next like place, everywhere at once. PET-MAD relaxed 6 starting paths, and DFT 1 of them, with steps that the potential proposed. All that was done again in r²SCAN and PBEsol, each from its own relaxed crystal. The values in LDA and HSE06 are single points on the main method's structures, which tend to agree better than separate relaxations would. In one test such points' barriers in the LDA and HSE06 changed by 15 mJ/m² with the cell's length, or about a fifth of a typical 180° wall's. Our DFT code's energies are on a 6×6×1 k-mesh through Γ, where the relaxations had it shifted, at a cutoff of 540 eV (510 in HSE06). Its search for lower electronic states was on for each of those points, which were closed shells, without spin. A real wall moves far more easily, by small nuclei and with the help of heat.", "numerical_checks": "In a few early wurtzites and PbTiO₃, VASP's wall energies and barriers on the same structures lay within 3% of these. In 19 walls a search three times as wide changed no energy by over 0.1%, and lowered no barrier by over 3.4 mJ/m² (7%). In short cells of 17 wurtzites and PbTiO₃ the RPA's wall energies lay 3 to 14% over r²SCAN's, and its barriers within 9%. In AgI, CuI and CuBr its energies were 25 to 290% higher, and its barriers up to 41%. In nine fluorites its energies lay within 3%, but for the Pbca wall's, which were about 10 mJ/m² (35 to 71%) lower, and its barriers were up to 54% higher. In longer cells GaN's values moved by under 1%, and the energy and barrier of PbTiO₃'s 90° wall by 1.5 and 11%.", "series": ["The 180° wall on (100), in bulk PbTiO₃ that is strained across its polar axis, changing the biaxial strain"], "lab_check": "No measured barrier or binding energy was found, nor any directly measured wall energy, so those are unchecked. The check on walls' widths was missed. In the main method PbTiO₃'s 90° wall has a width 2ξ of 3.5 Å, against 10 to 15 Å imaged at room temperature (65 to 77% less), and its energy of 70 mJ/m² is 40% above an estimate from those images (both as quoted in arXiv:cond-mat/0109257). Its 180° wall on SrTiO₃'s lattice goes from −90% to +90% in 1.4 cells, against 2 to 3 (arXiv:2209.01912). BaTiO₃'s 90° wall couldn't be compared, since its unstrained tetragonal phase is unstable at 0 K. PbTiO₃'s c/a is 1.086 in the main method and 1.167 in plain r²SCAN, against 1.064 at room temperature (2 and 10% more; doi:10.1107/S2052520616005114). Fe paired with an oxygen vacancy pins walls more than Nb does, as the hardening of PZT suggests (PMC5458888).", "doubts": ["Some of these results are doubtful; see the notes after them."], "wall_energy_mJ_per_m2": {"r²SCAN+rVV10": 279.1, "r²SCAN": 332.0, "PBEsol": 280.5, "LDA": 276.8, "HSE06": 294.7}, "barrier_to_one_step_mJ_per_m2": {"r²SCAN+rVV10": 253.9, "PBEsol": 352.6, "LDA": 280.9, "HSE06": 308.9}, "agreement": "The methods agree on the sign of the wall's energy, and span 17% of the largest value. The methods agree on the sign of the barrier, and span 28% of the largest value.", "frame": "The wall lies in the xy plane, with the domain A above it and B below, and a step moves it upwards, so that B grows. From the non-polar parent, A's cations are shifted against its anions towards +x, and B's towards −x, and at a 90° wall both towards +z as well. A row is a line of atoms along x.", "in_r²SCAN+rVV10": {"single_domain": {"lattice_Å": {"a": 3.836, "c": 4.338}, "tensile_stress_GPa": {"a": -1.3, "c": 0.0}, "change_of_polarisation_as_the_wall_passes_by_Berry_phases_µC_per_cm2": 212.5}, "expansion_across_the_wall_pm": 2, "offset_of_A's_Ti_lattice_from_B's_along_x_and_y_pm": [42, 0], "width_2ξ_of_a_tanh_profile_Å": 2.5, "largest_polar_shift_along_y_in_the_wall_Å": 0.01, "rows_across_the_wall": {"columns": "element, height above the wall (Å), shift along x (Å) from the middle of its 12 or 6 oxygens", "rows": ["Pb -7.0 -0.585", "Ti -5.1 -0.413", "Pb -3.1 -0.571", "Ti -1.2 -0.315", "Pb 0.7 0.299", "Ti 2.6 0.388", "Pb 4.5 0.597", "Ti 6.5 0.415", "Pb 8.4 0.585"]}, "bonds_and_charges": {"about": "An ion's neighbours are the counter-ions within 1.27 times the mean of its three shortest bonds.", "in_a_domain": {"Ti": {"ions_by_number_of_neighbours": {"5": 1}, "shortest_mean_longest_bond_Å": [1.756, 1.921, 1.963], "least_and_most_Bader_charge": [2.29, 2.29]}, "O": {"least_and_most_Bader_charge": [-1.27, -1.18]}, "Pb": {"ions_by_number_of_neighbours": {"8": 1}, "shortest_mean_longest_bond_Å": [2.487, 2.632, 2.776], "least_and_most_Bader_charge": [1.43, 1.43]}}, "within_2.9_Å_of_the_wall": {"Ti": {"ions_by_number_of_neighbours": {"5": 2}, "shortest_mean_longest_bond_Å": [1.775, 1.919, 1.982], "least_and_most_Bader_charge": [2.3, 2.3]}, "O": {"least_and_most_Bader_charge": [-1.27, -1.2]}, "Pb": {"ions_by_number_of_neighbours": {"12": 1}, "shortest_mean_longest_bond_Å": [2.562, 2.847, 3.234], "least_and_most_Bader_charge": [1.44, 1.44]}}, "the_same_at_the_top_of_the_step": {"Pb": {"ions_by_number_of_neighbours": {"11": 1, "12": 1}, "shortest_mean_longest_bond_Å": [2.56, 2.829, 3.276], "least_and_most_Bader_charge": [1.43, 1.43]}, "O": {"least_and_most_Bader_charge": [-1.3, -1.24]}, "Ti": {"ions_by_number_of_neighbours": {"6": 1}, "shortest_mean_longest_bond_Å": [1.915, 2.003, 2.17], "least_and_most_Bader_charge": [2.34, 2.34]}}}, "step": {"wall's_area_in_the_cell_Å2": 16.6, "images'_energies_meV": [0, 11, 3, 27, 263, 89, 0], "share_of_the_step's_dipole_by_formal_charges": [0.0, 0.14, 0.26, 0.42, 0.67, 0.85, 1.0], "furthest_move": "Pb, by 0.63 Å"}}, "in_r²SCAN": {"lattice_Å": {"a": 3.804, "c": 4.605}, "tensile_stress_GPa": {"a": -1.5, "c": 0.0}, "change_of_polarisation_as_the_wall_passes_by_Berry_phases_µC_per_cm2": 244.9, "width_2ξ_Å": 2.1}, "in_PBEsol": {"lattice_Å": {"a": 3.819, "c": 4.429}, "tensile_stress_GPa": {"a": -0.9, "c": 0.0}, "change_of_polarisation_as_the_wall_passes_by_Berry_phases_µC_per_cm2": 224.8, "width_2ξ_Å": 2.2}, "band_edges": {"about": "On the k-mesh, with the potentials lined up in the middles of the domains.", "r²SCAN+rVV10": {"gap_of_a_single_domain_eV": 2.06, "gap_of_the_cell_with_walls_eV": 2.063, "shifts_of_its_valence_and_conduction_edges_eV": [-0.05, -0.05]}, "HSE06": {"gap_of_a_single_domain_eV": 2.95, "gap_of_the_cell_with_walls_eV": 2.937, "shifts_of_its_valence_and_conduction_edges_eV": [-0.05, -0.07]}}, "structure_in_r²SCAN+rVV10": {"about": "The atoms within 5.5 Å of the plane where the domains were joined, in Å.", "cell": [[4.338, 0.0, 0.0], [0.0, 3.836, 0.0], [0.0, 0.0, 34.571]], "atoms": ["Pb -0.418 0.001 -3.831", "O 2.337 1.918 -3.847", "Ti 1.939 1.920 -1.932", "O 0.150 1.918 -1.935", "O 2.271 0.000 -1.912", "Pb 0.208 0.006 0.039", "O 2.006 1.917 0.027", "Ti 2.331 1.920 1.915", "O -0.232 1.918 1.891", "O 1.928 0.000 1.939", "Pb 0.355 0.001 3.860", "O 1.924 1.918 3.854"]}, "notes_on_the_results": {"doubts": ["In r²SCAN: Even in the middles of the domains, atoms lie up to 0.05 Å from the perfect crystal's places, so the two walls may feel each other.", "In r²SCAN: The band didn't converge, so no barrier that rests on it is given."]}, "run_times": ["r²SCAN+rVV10 relaxation of the unit cell in our DFT code, with starts or steps proposed by the learned potential PET-MAD, and its Berry phases, 2 runs (5 atoms): 31 to 38 s each on 8 vCPUs (AMD EPYC).", "r²SCAN+rVV10 relaxations and elastic bands of a clean wall in our DFT code, with starts or steps proposed by the learned potential PET-MAD (45 atoms): 969 s on 8 vCPUs (AMD EPYC).", "r²SCAN+rVV10 single points in our DFT code, with a search for lower electronic states (45 atoms): 113 s on 16 vCPUs (AMD EPYC).", "LDA single points in our DFT code, with a search for lower electronic states (45 atoms): 45 s on 16 vCPUs (AMD EPYC).", "HSE06 single points in our DFT code, with a search for lower electronic states (45 atoms): 48 s on one H200.", "r²SCAN relaxation of the unit cell in our DFT code, with starts or steps proposed by the learned potential PET-MAD, and its Berry phases, 2 runs (5 atoms): 48 to 49 s each on 8 vCPUs (AMD EPYC).", "r²SCAN relaxations and elastic bands of a clean wall in our DFT code, with starts or steps proposed by the learned potential PET-MAD (45 atoms): 1,701 s on 16 vCPUs (AMD EPYC).", "r²SCAN elastic band in our DFT code, repeated with more images, with starts or steps proposed by the learned potential PET-MAD (45 atoms): 1,766 s on 16 vCPUs (AMD EPYC).", "r²SCAN single points in our DFT code, with a search for lower electronic states (45 atoms): 172 s on 16 vCPUs (AMD EPYC).", "PBEsol relaxation of the unit cell in our DFT code, with starts or steps proposed by the learned potential PET-MAD, and its Berry phases, 2 runs (5 atoms): 29 to 38 s each on 8 vCPUs (AMD EPYC).", "PBEsol relaxations and elastic bands of a clean wall in our DFT code, with starts or steps proposed by the learned potential PET-MAD (45 atoms): 1,310 s on 8 vCPUs (AMD EPYC).", "PBEsol single points in our DFT code, with a search for lower electronic states (45 atoms): 44 s on 16 vCPUs (AMD EPYC)."]}